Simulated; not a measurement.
{"material": "W2N", "space_group": "I4_1/amd (141)", "method": "Plane-wave PAW DFT in our DFT code, on a perfect, fully ordered crystal, which may really be disordered, or stable only at another pressure or temperature. The main method, r²SCAN, relaxed it at 0 K within its space group, and searched its primitive cell for a lower electronic or magnetic state. Its Fermi surface is in r²SCAN, PBEsol, LAK (the meta-GGA of Lebeda, Aschebrock and Kümmel), HSE06 and r²SCAN with spin–orbit coupling, all from that structure and any moments, with no further search. Spin–orbit coupling is left out unless it's named. The interpolated bands were cut into sheets at a row of energies, for a thermal mean at 295 K, and Chambers's formula was summed over the electrons' semiclassical orbits on them, without magnetic breakdown. Except in any section on phonons, the scattering isn't calculated. Every state is assumed to have either the same mean free path λ or the same relaxation time, whose size then cancels from the weak-field Hall coefficient.", "definitions": "The Hall tensor R is that of E = (R B) × J, and is negative for electrons. Its mean is a third of its trace. The Hall density is 1/|eR|, from that mean, and counts the carriers only for a single round pocket. ρλ is the resistivity times an equal path, and its mean is that of the mean conductivity. The Hall mobility is the size of the mean R over the mean resistivity, so in an anisotropic metal it mixes directions. It's left out where the anisotropy is extreme, or puts it above the mobility for every choice of axes. The ballistic conductance is per area of the named plane. x lies along a, y in the plane of a and b, and z at right angles to both.", "tests": "Our tests, as shares of a Hall tensor's largest component (or of 0.5e-10 m³/C, if that is more), for assumed scattering: in the main method, finer meshes and sheets moved about 4,000 metals' tensors at 0 K by a median 0.3%, about one in 100 by over 10%, and the worst by 56%. Our own sum over the triangles stands in for the orbits where the usual sheets failed, where ρλ differs over tenfold between directions, or where the tensors at 0 and 295 K lie very far apart. In PBEsol, VASP with BoltzTraP2 repeated 131 cells of up to 8 atoms within a median 2.5% for equal paths and 5% for equal times, though a tenth were over about 20% off, and the worst 73%. The finer settings moved the mean transverse magnetoresistance at 100 T nm by a median 0.3% of itself and up to 20%, where it's over 0.001%. HSE06's k-mesh is twice as coarse as the others', and neither it nor the phonons' meshes were tested.", "lab_check": "Our Hall coefficients missed their lab check, which was fixed beforehand for equal paths. In 15 nonmagnetic compounds at room temperature, two of them silicides and none an aluminide, the main method's differed from the measured ones by a median 59%, with one sign wrong, and 5 of 14 elements' signs were wrong too. For equal times the compounds' differed by 57%, with no sign wrong. With the phonons' own scattering they differed by 39%, with no sign wrong, in the 14 that gave a value. Most of the measurements are of films or were read off figures, and three doubtful ones were left out. Other studies of three of our worst misses, which we looked for only afterwards, differ from those used by up to tenfold and lie nearer to ours, so these figures may overstate our errors up to twofold.", "series": ["Crystals in I4_1/amd with 2 N and 4 X in the primitive cell: Hall coefficients"], "doubts": ["Some of these results are doubtful; see the notes after them."], "with_the_phonons'_scattering": {"method": "The linearised Boltzmann equation was solved at 295 K, at each functional's own 0 K lattice and without spin–orbit coupling, with harmonic phonons and their couplings from density-functional perturbation theory. It leaves out thermal expansion, anharmonicity, defects and all other scattering. The mean free path is ρλ over the resistivity, averaged over three axes.", "no_result": {"r²SCAN": "Its harmonic phonons have imaginary modes, of up to 6.3i meV, beside which the scattering has no converged value."}}, "Hall_coefficient_at_295_K_for_assumed_scattering_1e-10_m3_C": {"r²SCAN": {"equal_mean_free_paths": {"field along a": -2.19, "field along c": -1.4, "mean": -1.93}, "equal_relaxation_times": {"field along a": -2.23, "field along c": -1.39, "mean": -1.95}}, "PBEsol": {"equal_mean_free_paths": {"field along a": -2.25, "field along c": -1.42, "mean": -1.97}, "equal_relaxation_times": {"field along a": -2.29, "field along c": -1.28, "mean": -1.95}}, "LAK": {"equal_mean_free_paths": {"field along a": -2.21, "field along c": -1.29, "mean": -1.9}, "equal_relaxation_times": {"field along a": -2.28, "field along c": -1.37, "mean": -1.98}}, "HSE06": {"equal_mean_free_paths": {"field along a": -2.25, "field along c": -1.34, "mean": -1.95}, "equal_relaxation_times": {"field along a": -2.3, "field along c": -1.37, "mean": -1.99}}, "r²SCAN with spin–orbit coupling": {"equal_mean_free_paths": {"field along a": -2.36, "field along c": -1.65, "mean": -2.13}, "equal_relaxation_times": {"field along a": -2.11, "field along c": -1.81, "mean": -2.01}}}, "its_mean_for_equal_paths": {"sign": "All 5 methods with a value have it negative, though they share that assumption.", "range_across_methods_1e-10_m3_C": 0.23, "as_percent_of_their_mean_size": 12.0}, "from_that_mean": {"r²SCAN": {"sign": "as of electrons", "Hall_density_1e22_per_cm3": 3.24, "Hall_density_per_atom": 0.39, "Hall_mobility_for_each_nm_of_path_cm2_V_s": 2.19}, "PBEsol": {"sign": "as of electrons", "Hall_density_1e22_per_cm3": 3.17, "Hall_density_per_atom": 0.381, "Hall_mobility_for_each_nm_of_path_cm2_V_s": 2.31}, "LAK": {"sign": "as of electrons", "Hall_density_1e22_per_cm3": 3.28, "Hall_density_per_atom": 0.395, "Hall_mobility_for_each_nm_of_path_cm2_V_s": 2.12}, "HSE06": {"sign": "as of electrons", "Hall_density_1e22_per_cm3": 3.2, "Hall_density_per_atom": 0.386, "Hall_mobility_for_each_nm_of_path_cm2_V_s": 2.17}, "r²SCAN with spin–orbit coupling": {"sign": "as of electrons", "Hall_density_1e22_per_cm3": 2.94, "Hall_density_per_atom": 0.354, "Hall_mobility_for_each_nm_of_path_cm2_V_s": 2.32}}, "by_band_in_r²SCAN_for_equal_paths": {"about": "The bands near the Fermi level, upwards in energy, but for those with next to no part. Two that a screw axis sticks together on a face of the zone count as one.", "bands": [{"percent_of_the_conductivity": 37.3, "part_of_the_mean_Hall_coefficient_1e-10_m3_C": 0.941}, {"percent_of_the_conductivity": 60.4, "part_of_the_mean_Hall_coefficient_1e-10_m3_C": -2.69}, {"percent_of_the_conductivity": 2.3, "part_of_the_mean_Hall_coefficient_1e-10_m3_C": -0.175}]}, "magnetoresistance": {"about": "The rise of the resistivity in a field, in % and to no finer than 0.001, for equal paths. It depends only on the field times the path. A mean is over fields and currents along x, y and z. These values have no lab check.", "transverse_mean": {"r²SCAN": {"100 T nm": 1.1, "1000 T nm": 38.0}, "PBEsol": {"100 T nm": 1.2, "1000 T nm": 39.0}, "LAK": {"100 T nm": 1.0, "1000 T nm": 37.0}, "HSE06": {"100 T nm": 0.97, "1000 T nm": 36.0}, "r²SCAN with spin–orbit coupling": {"100 T nm": 0.98, "1000 T nm": 38.0}}, "longitudinal_mean": {"r²SCAN": {"100 T nm": 0.51, "1000 T nm": 16.0}, "PBEsol": {"100 T nm": 0.55, "1000 T nm": 16.0}, "LAK": {"100 T nm": 0.47, "1000 T nm": 15.0}, "HSE06": {"100 T nm": 0.46, "1000 T nm": 15.0}, "r²SCAN with spin–orbit coupling": {"100 T nm": 0.48, "1000 T nm": 16.0}}, "in_r²SCAN_at_100_T_nm": {"field along x": {"current along x": 0.45, "current along y": 0.98, "current along z": 1.3}, "field along y": {"current along x": 0.98, "current along y": 0.45, "current along z": 1.3}, "field along z": {"current along x": 0.91, "current along y": 0.91, "current along z": 0.62}}}, "Fermi_surface": {"r²SCAN": {"rho_lambda_1e-16_ohm_m2": {"along a": 8.14, "along c": 10.5, "mean": 8.8}, "mean_speed_1e5_m_s": 5.53, "ballistic_conductance_1e15_S_m2": {"(001)": 0.73, "(100)": 0.881, "(110)": 0.875, "(101)": 0.871, "(111)": 0.875}}, "PBEsol": {"rho_lambda_1e-16_ohm_m2": {"along a": 7.89, "along c": 10.3, "mean": 8.55}, "mean_speed_1e5_m_s": 5.32, "ballistic_conductance_1e15_S_m2": {"(001)": 0.754, "(100)": 0.908, "(110)": 0.905, "(101)": 0.895, "(111)": 0.902}}, "LAK": {"rho_lambda_1e-16_ohm_m2": {"along a": 8.28, "along c": 10.7, "mean": 8.96}, "mean_speed_1e5_m_s": 5.63, "ballistic_conductance_1e15_S_m2": {"(001)": 0.713, "(100)": 0.866, "(110)": 0.86, "(101)": 0.858, "(111)": 0.859}}, "HSE06": {"rho_lambda_1e-16_ohm_m2": {"along a": 8.3, "along c": 10.8, "mean": 8.99}, "mean_speed_1e5_m_s": 6.44, "ballistic_conductance_1e15_S_m2": {"(001)": 0.71, "(100)": 0.864, "(110)": 0.859, "(101)": 0.854, "(111)": 0.857}}, "r²SCAN with spin–orbit coupling": {"rho_lambda_1e-16_ohm_m2": {"along a": 8.38, "along c": 11.3, "mean": 9.16}, "mean_speed_1e5_m_s": 5.05, "ballistic_conductance_1e15_S_m2": {"(001)": 0.686, "(100)": 0.852, "(110)": 0.85, "(101)": 0.838, "(111)": 0.844}}}, "at_0_K": {"Hall_coefficient_1e-10_m3_C": {"r²SCAN": {"equal_mean_free_paths": {"field along a": -2.26, "field along c": -1.47, "mean": -1.99}, "equal_relaxation_times": {"field along a": -2.26, "field along c": -1.44, "mean": -1.99}}}, "largest_change_of_a_component_with_finer_meshes_and_sheets_in_r²SCAN": {"equal_mean_free_paths": {"1e-10_m3_C": 0.003, "percent_of_the_largest_component": 0.1}, "equal_relaxation_times": {"1e-10_m3_C": 0.002, "percent_of_the_largest_component": 0.1}}}, "copper_calculated_likewise": {"Hall_coefficient_at_295_K_1e-10_m3_C": {"with_the_phonons'_scattering": {"r²SCAN": -0.399, "PBEsol": -0.389, "RPBE": -0.477}, "equal_mean_free_paths": {"r²SCAN": -0.357, "PBEsol": -0.358, "LAK": -0.35, "HSE06": -0.375}, "equal_relaxation_times": {"r²SCAN": -0.452, "PBEsol": -0.453, "LAK": -0.444, "HSE06": -0.472}}, "transverse_magnetoresistance_at_100_T_nm_percent": {"r²SCAN": 0.027, "PBEsol": 0.027, "LAK": 0.027, "HSE06": 0.028}}, "structure_in_r²SCAN": {"conventional_cell": {"lengths_A": [4.2883, 4.2883, 7.8582], "angles_deg": [90.0, 90.0, 90.0]}, "primitive_vectors_A": [[-2.1442, 2.1442, 3.9291], [2.1442, -2.1442, 3.9291], [2.1442, 2.1442, -3.9291]], "fractional_sites": [["W", 0.2682, 0.2682, 0.0], ["W", 0.0182, 0.5182, 0.5], ["W", 0.4818, 0.9818, 0.5], ["W", 0.7318, 0.7318, 0.0], ["N", 0.0, 0.0, 0.0], ["N", 0.75, 0.25, 0.5]]}, "notes_on_the_results": {"doubts": ["In HSE06 the program warned of a possible lower state, with a gap or unpaired spins, though true metals can get that warning too. None was searched for.", "Its lattice has imaginary harmonic phonons at 295 K in r²SCAN, of up to 6.3i meV. Whether the real crystal keeps this structure wasn't calculated. In r²SCAN the program warned that its phonons hadn't converged with their meshes."]}, "run_times": ["r²SCAN relaxation of the crystal, with a search for lower electronic states, in our DFT code (6 atoms): 276 s on 16 vCPUs (AMD EPYC).", "r²SCAN Fermi sheets at 295 K, with their orbits in a magnetic field, in our DFT code (6 atoms): 188 s on 16 vCPUs (AMD EPYC).", "r²SCAN Fermi sheets at 0 K, with their orbits in a magnetic field, in our DFT code, 2 runs (6 atoms): 33 to 55 s each on 16 vCPUs (Intel Xeon).", "PBEsol Fermi sheets at 295 K, with their orbits in a magnetic field, in our DFT code (6 atoms): 214 s on 16 vCPUs (Intel Xeon).", "LAK Fermi sheets at 295 K, with their orbits in a magnetic field, in our DFT code (6 atoms): 149 s on 16 vCPUs (Intel Xeon).", "HSE06 Fermi sheets at 295 K, with their orbits in a magnetic field, in our DFT code (6 atoms): 173 s on 16 vCPUs (AMD EPYC).", "r²SCAN with spin–orbit coupling Fermi sheets at 295 K, with their orbits in a magnetic field, in our DFT code (6 atoms): 241 s on 16 vCPUs (Intel Xeon).", "r²SCAN phonons and their Hall coefficient, in our DFT code (6 atoms): 2,676 s on 32 vCPUs (Intel Xeon)."]}